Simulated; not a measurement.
{"formula": "Ba5Al5Ge", "space_group": "P-6m2", "property": "electric field gradients and quadrupole couplings", "method": {"name": "r²SCAN", "program": "dft", "known_error": "In our tests on 74 crystals, 83 quadrupole couplings of various elements lay typically 10% from the measured ones, and within 25% four times in five, though small ones can be far off."}, "notes": ["The gradients are for atoms at rest. Vzz is the tensor's principal value of largest size. A coupling is the size of eQVzz/h, for the isotope's tabulated quadrupole moment Q (Stone, IAEA, INDC(NDS)-0833, 2021). A site's number counts its element's sites in the structure's order."], "caution": "Some of these results are doubtful; see the notes after them.", "values": {"sites": {"Ba1": {"Vzz_1e21_V_per_m2": -4.61, "asymmetry": 0.0, "isotope": "137Ba", "quadrupole_coupling_size_MHz": 26.3, "highest_NQR_line_MHz": 13.2}, "Ba2": {"Vzz_1e21_V_per_m2": -1.56, "asymmetry": 0.0, "isotope": "137Ba", "quadrupole_coupling_size_MHz": 8.88, "highest_NQR_line_MHz": 4.44}, "Ba3": {"Vzz_1e21_V_per_m2": -4.58, "asymmetry": 0.0, "isotope": "137Ba", "quadrupole_coupling_size_MHz": 26.2, "highest_NQR_line_MHz": 13.1}, "Al1": {"Vzz_1e21_V_per_m2": -0.69, "asymmetry": 0.0, "Vzz_axis": "along c", "isotope": "27Al", "quadrupole_coupling_size_MHz": 2.45, "highest_NQR_line_MHz": 0.735}, "Al2": {"Vzz_1e21_V_per_m2": -1.22, "asymmetry": 0.26, "Vzz_axis": "along c", "isotope": "27Al", "quadrupole_coupling_size_MHz": 4.31, "highest_NQR_line_MHz": 1.28}, "Ge": {"Vzz_1e21_V_per_m2": 0.9, "asymmetry": 0.0, "isotope": "73Ge", "quadrupole_coupling_size_MHz": 4.28, "highest_NQR_line_MHz": 0.714}}}, "structure": {"cell": {"a": 5.995, "c": 11.132}, "sites": [["Ba", "1a", 0, 0, 0], ["Ba", "2h", "1/3", "2/3", 0.3211], ["Ba", "2i", "2/3", "1/3", 0.1985], ["Al", "2g", 0, 0, 0.3234], ["Al", "3k", 0.8224, 0.1776, 0.5], ["Ge", "1c", "1/3", "2/3", 0]], "relaxed_in": "r²SCAN", "starting_structure": "a calculated one from the Alexandria database"}, "ground_state": {"method": "r²SCAN", "program": "dft", "energy_above_hull_meV_per_atom": 7, "magnetic_order": "none"}, "notes_on_the_results": {"notes": ["By Löwdin's projections, Al1's p orbital along the axis of Vzz holds 0.80 electrons, and the two across it 0.72 each on average; Al2's p orbital along the axis of Vzz holds 0.77 electrons, and the two across it 0.70 each on average. These counts move charge from anions to cations, so they compare only between sites with like neighbours, and to about 0.03 electron. In our tests an imbalance of under 0.2 electron followed the gradient poorly.", "At Ba1, Ba2, Ba3 and Ge, a coarser mesh of k-points may change the gradient by up to a quarter, or by 0.04 × 10²¹ V/m² where it is small."]}, "run_times": {"this_property": ["r²SCAN single point with electric field gradients (11 atoms, 726 k-points): 13 s on 16 vCPUs (AMD EPYC).", "r²SCAN single point with electric field gradients (11 atoms, 405 k-points): 26 s on 4 vCPUs (AMD EPYC).", "r²SCAN single point (11 atoms, 405 k-points): 39 s on 4 vCPUs (AMD EPYC).", "Together these used 7.8 vCPU-minutes."]}}